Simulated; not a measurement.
{"formula": "CaCuTeO5", "space_group": "C2/c", "property": "magnetic ground state among collinear orders", "method": {"name": "r²SCAN", "program": "dft", "known_error": "On insulators without a U in our tests, it told rightly whether a magnet has a net moment or is an antiferromagnet in 124 of 135, missed measured ordered moments by 0.4 μB on average, and gave an order to 9 of 22 that really have none. Its competing phases and elements may have used any of our builds. Put on one zero, their energies agreed within 0.13 meV per atom in nine of ten, but about one magnetic run in fifty ended in another state."}, "notes": ["The moments are spins alone, and a site's is that within a sphere whose radius is about 0.4 of its atom's shortest bond.", "A label such as O2 counts that element's sites, in the structure's order.", "The values with spin–orbit coupling rest on a further run, with no atom moved and the spins started along c. All the others leave it out."], "caution": "Some of these results are doubtful; see the notes after them.", "values": {"magnetic_order": "antiferromagnetic", "kind_of_order_is_decided_in_this_method": true, "net_moment_μB_per_formula_unit": 0.0, "site_moments_μB": {"Cu": [0.66, -0.66], "O2": [0.07, -0.07], "O3": [0.04, -0.04]}, "with_spin_orbit": {"sizes_of_spin_moments_μB": {"Cu": 0.66}}, "without_it_on_the_same_k_points": {"sizes_of_spin_moments_μB": {"Cu": 0.66}}, "list_of_orders": [{"order": "the ground state's order (spins opposed in none of the Cu–Cu pairs at 4.12 Å and all at 4.94 Å)", "energy_meV_per_magnetic_atom": -7.1}, {"order": "spins opposed in half of the Cu–Cu pairs at 4.12 Å and half at 4.94 Å", "energy_meV_per_magnetic_atom": -6.4}, {"order": "spins opposed in all of the Cu–Cu pairs at 4.12 Å and none at 4.94 Å", "energy_meV_per_magnetic_atom": -6.4}, {"order": "spins opposed in none of the Cu–Cu pairs at 4.12 Å and half at 4.94 Å", "energy_meV_per_magnetic_atom": -4.1}, {"order": "parallel spins", "energy_meV_per_magnetic_atom": 0}]}, "structure": {"cell": {"a": 6.22, "b": 9.335, "c": 7.374, "beta": 111.04}, "sites": [["Ca", "4e", 0, 0.3274, 0.25], ["Cu", "4e", 0, 0.676, 0.25], ["Te", "4a", 0, 0, 0], ["O", "4e", 0, 0.0722, 0.25], ["O", "8f", 0.0741, 0.1954, 0.5791], ["O", "8f", 0.1783, 0.4674, 0.9303]], "relaxed_in": "r²SCAN", "starting_structure": "a calculated one from the Alexandria database"}, "ground_state": {"method": "r²SCAN", "program": "dft", "energy_above_hull_meV_per_atom": 54}, "notes_on_the_results": {"notes": ["By their coarse meshes of k-points, the list's energies can be several meV off.", "Spins are parallel out to 4.12 Å, and opposed in all of the Cu–Cu pairs at 4.94 Å and in all at 5.61 Å. The spins form alternating (1 0 −1) layers, 2.8 Å apart.", "This is the lowest state found from 11 collinear starts. The list's distances and energies, per Cu, are from rougher runs with fewer k-points, on the structure relaxed from parallel spins. With the full k-points, and relaxed only where that promised a gain, this state lies 7.1 meV per Cu below parallel spins. Relaxing this order promised next to no gain, so its structure is the one to which the parallel start relaxed. The list leaves out further states, from −4.0 up.", "Without a U, the gap in r²SCAN of a compound with moments on an open d shell can be several times too narrow."]}}